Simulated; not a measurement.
{"material": "amorphous Hf₃₉Al₃₆Ti₂₅ oxide", "nominal_atomic_percent": {"Al": 12.77, "Hf": 13.83, "O": 64.54, "Ti": 8.87}, "how_its_cells_were_made": "The learned potential PET-MAD-S 1.6 cooled 6 melts of about 102 atoms (starting temperature 3800 to 4400 K) at 84 to 96 K/ps, with its pressure corrected to DFT's, to 45% of their starting temperature, and then to 300 K in a few ps. VASP, in r²SCAN+rVV10 without spin, then relaxed each glass's atoms and volume at 0 K. Springs kept the hot anions from pairing. So fast a quench leaves more disorder than a real glass has, and the composition may really crystallise or unmix.", "cell": "Number 2 of 6. One cell's values scatter about the glass's.", "atoms_in_the_cell": {"Al": 14, "Hf": 14, "O": 67, "Ti": 9}, "structure": {"method": "A learned potential's quench, last relaxed in r²SCAN+rVV10 by our DFT code.", "cubic_cell_side_angstrom": 10.476, "positions_angstrom": {"Al": [[4.76, 6.15, 6.02], [7.0, 5.78, 0.92], [10.17, 0.14, 0.54], [0.21, 9.04, 3.26], [9.17, 7.54, 10.24], [10.16, 4.56, 10.33], [0.07, 8.22, 7.73], [0.03, 6.02, 5.76], [9.19, 0.91, 3.0], [6.22, 0.17, 9.46], [8.04, 9.5, 4.61], [8.03, 6.84, 3.97], [7.92, 7.52, 7.03], [1.07, 2.89, 2.46]], "Hf": [[8.96, 4.06, 3.15], [3.73, 1.58, 1.09], [2.39, 7.99, 5.53], [4.86, 2.61, 8.54], [4.34, 8.46, 2.13], [5.32, 9.59, 6.62], [7.71, 2.55, 0.18], [0.65, 0.39, 6.0], [5.04, 7.49, 9.24], [3.92, 5.13, 0.81], [7.54, 9.2, 1.55], [5.81, 3.91, 3.22], [2.49, 3.44, 5.59], [2.46, 5.38, 8.02]], "O": [[8.94, 7.65, 8.55], [2.18, 1.51, 5.31], [8.69, 1.0, 1.1], [3.06, 8.78, 0.22], [4.4, 7.88, 5.88], [4.46, 6.06, 7.78], [10.45, 6.37, 0.11], [1.67, 9.42, 7.09], [6.44, 8.32, 7.82], [7.37, 7.92, 5.26], [0.94, 0.4, 9.82], [7.43, 3.29, 4.5], [3.25, 1.08, 9.43], [4.02, 10.39, 2.18], [5.8, 4.49, 1.2], [3.14, 5.5, 5.59], [3.19, 3.49, 7.57], [6.52, 6.13, 9.58], [1.26, 4.17, 9.27], [6.17, 8.35, 2.76], [7.62, 0.03, 3.18], [9.71, 9.9, 7.4], [3.01, 6.31, 9.74], [7.24, 10.35, 6.05], [9.14, 5.52, 4.65], [5.43, 0.7, 7.95], [6.58, 3.47, 9.18], [5.66, 3.3, 6.82], [3.99, 9.04, 8.27], [9.56, 5.05, 8.52], [4.9, 6.94, 0.83], [5.87, 5.34, 4.94], [1.11, 6.7, 4.5], [1.05, 8.15, 1.94], [4.39, 10.42, 5.07], [2.49, 1.79, 2.83], [9.53, 1.79, 6.42], [9.66, 7.49, 6.3], [4.03, 4.94, 2.87], [0.11, 0.03, 2.25], [7.82, 0.81, 9.04], [1.01, 8.33, 9.32], [1.6, 4.1, 3.78], [5.72, 1.51, 0.02], [1.02, 1.96, 7.69], [10.36, 4.1, 1.64], [3.31, 7.53, 3.56], [3.82, 3.43, 10.21], [9.26, 9.16, 0.33], [8.22, 3.49, 7.31], [0.7, 4.44, 6.47], [2.12, 5.82, 1.59], [4.25, 2.97, 4.71], [6.09, 9.24, 0.02], [4.99, 2.19, 2.54], [7.88, 7.29, 0.91], [7.29, 5.83, 7.06], [9.69, 2.78, 9.63], [1.68, 2.41, 0.8], [8.98, 8.25, 3.3], [1.4, 9.4, 4.55], [7.45, 5.6, 2.77], [1.41, 6.88, 7.12], [7.59, 3.03, 2.13], [8.29, 4.67, 0.16], [10.07, 2.37, 3.45], [9.63, 10.37, 4.61]], "Ti": [[7.7, 4.93, 8.67], [3.86, 1.31, 3.96], [1.67, 2.22, 9.43], [6.97, 4.14, 6.04], [1.54, 7.34, 0.48], [8.4, 0.66, 7.29], [2.42, 5.78, 3.42], [10.06, 3.32, 7.73], [2.41, 9.63, 9.17]]}}, "density": {"method": "The volume that VASP's r²SCAN+rVV10 gave after the learned potential's quench.", "known_error": "It was 4% from the measured density (root mean square) in 45 oxide glasses and dense films.", "g_per_cm3": 6.33}, "thermal_conductivity": {"method": "Calculated by the harmonic theory of Allen and Feldman, in r²SCAN+rVV10 without spin, by our plane-wave PAW DFT code. That relaxed the cell's atoms again at its volume, to 0.003 eV/Å, and found its force constants by perturbation theory, at 500 eV and Γ. They were interpolated to 4×4×4 wavevectors, with the long-ranged forces of the Born charges. A mode's diffusivity sums its couplings to the others by the heat flux, and we gave that sum's delta function a Gaussian's standard deviation of 1.3 meV, which is four spacings of the lower half of the modes. The modes have Bose–Einstein statistics, and the structure is frozen at every temperature. Anharmonicity, the long free paths of sound waves, any electrons' heat and a film's interfaces are left out.", "known_error": "It usually reads low, and it failed its check on films. For about 55 bulk oxide glasses at room temperature, it gave a median 0.8 of the measured value, and 0.65 to 1.1 for eight in ten. About a quarter of those were measured as diffusivities, which we multiplied by our own heat capacities. For 19 oxide and nitride films the median was 0.8 too, but that range was 0.5 to 1.6, and it predicted the changes between one laboratory's films no better than assuming none. In–Zn and In–Ga–Zn oxides read 0.45 to 0.75, and no oxide of Hf or Zr could be checked. Other temperatures are nearly unchecked, and the cold values can be much lower still, as Si₃N₄'s was at 100 K.", "at_300_k_w_per_m_k": 1.04, "along_x_y_and_z_at_300_k_w_per_m_k": [0.951, 1.07, 1.09], "by_temperature_w_per_m_k": {"100 K": 0.432, "150 K": 0.646, "200 K": 0.815, "250 K": 0.942, "300 K": 1.04, "400 K": 1.16, "500 K": 1.22, "600 K": 1.26}}, "dielectric_response": {"method": "Perturbation theory in r²SCAN+rVV10 by our DFT code, on a shifted 2×2×2 mesh, with the ions' part from the harmonic modes at Γ. One soft mode can dominate that part in a cell.", "known_error": "These weren't themselves checked against measurements. In 356 oxide cells both constants were a median 2% above those of a method in VASP, whose static constant erred by about 25% against measured oxides. That one was 1.6 to 1.8 times too high for five of nine films with much La or Zr, and only 0.4 to 0.6 of the four highest measured constants, those of Nb₂O₅, SrTa₂O₆, LaLuO₃ and a bismuth borate.", "electronic_dielectric_constant": 4.29, "static_dielectric_constant": 20.5, "mean_born_charges_e": {"Al": 3.09, "Hf": 5.02, "O": -2.32, "Ti": 4.65}}, "run_times": ["r²SCAN+rVV10 relaxation, perturbation theory with a field and Allen–Feldman sums in our DFT code (104 atoms): 728 s on 16 vCPUs (AMD EPYC)."]}